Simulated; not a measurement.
{"formula": "LaAsO4", "space_group": "P2_1/c", "property": "quasiparticle band gap", "method": {"name": "G₀W₀ from r²SCAN, without phonons or spin–orbit coupling, but for the values that name the coupling", "program": "dft", "known_error": "In our tests on 11 crystals to which it gave over 7 eV, G₀W₀ from r²SCAN missed the measured band gap by 0.45 eV on average and by up to 0.9, and was too wide in all five oxides and too narrow in three of four fluorides."}, "notes": ["r²SCAN puts the empty f levels of La among the d levels and mixes the two, which GW on fixed orbitals can't undo. Where those states form the conduction bottom, the gap can come out too wide. In our tests on eleven such crystals, a start from HSE06 gave from 0.7 eV less to 0.5 more than one from r²SCAN, and 0.2 less in the median, where in other wide gaps it gives 0.2 to 0.5 more.", "For the gap with spin–orbit coupling, each band edge is moved as the coupling moves it in r²SCAN.", "Excitons absorb light below this gap: by some tens of meV in a covalent semiconductor, by up to several tenths of an eV in an oxide, and by 1 to 4 eV where molecular ions or separate groups, such as NO₂⁻ or VO₄³⁻, hold them.", "The DFT code gives the quasiparticle levels, and our own scripts extrapolate them in plane waves and k-points and interpolate them onto a denser mesh of k-points.", "Coordinates of k are in the reciprocal axes of the conventional cell."], "structure": {"cell": {"a": 6.777, "b": 7.234, "c": 8.448, "beta": 126.32}, "sites": [["La", "4e", 0.1829, 0.1544, 0.2823], ["As", "4e", 0.3094, 0.6632, 0.1958], ["O", "4e", 0.1067, 0.6597, 0.6103], ["O", "4e", 0.1791, 0.0019, 0.7471], ["O", "4e", 0.3416, 0.6086, 0.0174], ["O", "4e", 0.3986, 0.2142, 0.1195]], "relaxed_in": "r²SCAN", "starting_structure": "a calculated one from the Materials Project"}, "values": {"band_gap_eV": 7.34, "gap_type": "indirect", "valence_top_at": "zone-boundary point k = (0.5, 0, 0)", "conduction_bottom_at": "Γ", "least_direct_gap_eV": 7.46, "least_direct_gap_at": "Γ", "numerical_error_eV": 0.07, "quasiparticle_weight_at_valence_top": 0.78, "quasiparticle_weight_at_conduction_bottom": 0.83, "gap_between_the_same_states_in_r²SCAN_eV": 5.14, "gap_between_the_same_states_with_bare_exchange_eV": 15.7, "band_gap_with_spin_orbit_eV": 7.34, "least_direct_gap_with_spin_orbit_eV": 7.46}, "ground_state": {"method": "r²SCAN", "program": "dft", "energy_above_hull_meV_per_atom": 0, "band_gap_eV": 5.14, "magnetic_order": "none"}, "notes_on_the_results": {"notes": ["On 20 k-points, with the screening and the empty bands cut off at 100 eV, G₀W₀'s gap is an unconverged 7.10 eV. Extrapolating the mesh, from 8 and 20 points, changes that by −0.01 eV. Extrapolating the basis, by runs with harder PAW files and cutoffs of up to 260 eV on a coarser mesh, and by a remainder that is fitted to higher cutoffs in small cells, changes it by +0.25 eV. An edge lies between the mesh's points, where the correction is interpolated. The numerical error is about ±0.07 eV, mostly from the basis.", "Spin–orbit coupling changes r²SCAN's gap by under 0.02 eV."]}, "run_times": {"this_property": ["G₀W₀@r²SCAN quasiparticle energies with their ground state, 4 runs (24 atoms): from 21 s (2 k-points, 858 bands, 100 eV screening cutoff) to 1.8 min (2×2×2 k-mesh, 858 bands, 100 eV screening cutoff) on 4 vCPUs (AMD EPYC), summing to 4.4 min.", "G₀W₀@r²SCAN quasiparticle energies with their ground state, 2 runs (24 atoms): 73 s (20 k-points, 858 bands, 100 eV screening cutoff) and 1.7 min (2 k-points, 3,277 bands, 260 eV screening cutoff) on 16 vCPUs.", "r²SCAN single point with band energies (24 atoms, 36 k-points, bands at 5 k-points): 12 s on 4 vCPUs (AMD EPYC).", "r²SCAN+SOC single point with band energies (24 atoms, 36 k-points, with a search for the band edges over many further k-points): 27 s on 16 vCPUs (AMD EPYC).", "Together these used 72 vCPU-minutes."]}}